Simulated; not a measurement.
{"formula": "CoNi2PdN", "space_group": "P4/mmm", "property": "electric field gradients and quadrupole couplings", "method": {"name": "r²SCAN", "program": "our DFT code", "known_error": "In our tests on 74 crystals, none a known magnet or with a U, 83 quadrupole couplings lay typically 10% from the measured ones, but small ones can be far off, and in four salts with nearly degenerate d orbitals Fe's Mössbauer splittings were mostly 1.6 to 3 times too large."}, "notes": ["The gradients are for atoms at rest. Vzz is the tensor's principal value of largest size. A coupling is the size of eQVzz/h, for the isotope's tabulated quadrupole moment Q (Stone, IAEA, INDC(NDS)-0833, 2021).", "The gradient at Ni is less sure than the known error says. In our repeats of gradients over 0.3 × 10²¹ V/m² that passed our other checks, our DFT code's and VASP's sizes differed by over a quarter at 17 of 48 sites of Ni and 12 of 44 of Ir, against 4% of all others.", "The gradients are those of the magnetic state, whose order, uneven filling of the orbitals or slight distortion can give a site a gradient or an asymmetry that the structure's symmetry forbids. Where it makes a site's atoms differ, the largest is given. An NQR line leaves out the hyperfine field of that order, which would split it.", "The remaining notes are on the crystal's structure and ground state.", "r²SCAN can give a metal moments that are too large, or that the real one lacks, and can choose the wrong order."], "caution": "Some of these results are doubtful; see the notes after them.", "structure": {"cell": {"a": 3.796, "c": 3.741}, "sites": [["Co", "1a", 0, 0, 0], ["Ni", "2e", 0, 0.5, 0.5], ["Pd", "1c", 0.5, 0.5, 0], ["N", "1b", 0, 0, 0.5]], "relaxed_in": "r²SCAN", "starting_structure": "a calculated one from the Alexandria database"}, "values": {"sites": {"Co": {"Vzz_1e21_V_per_m2": -2.17, "asymmetry": 0.0, "Vzz_axis": "along c (towards a neighbouring N)", "isotope": "59Co", "quadrupole_coupling_size_MHz": 22.0, "highest_NQR_line_MHz": 4.72}, "Ni": {"Vzz_1e21_V_per_m2": -2.38, "asymmetry": 0.49, "isotope": "61Ni", "quadrupole_coupling_size_MHz": 9.33, "highest_NQR_line_MHz": 4.84}, "Pd": {"Vzz_1e21_V_per_m2": null}, "N": {"Vzz_1e21_V_per_m2": -0.85, "asymmetry": 0.0, "isotope": "14N", "quadrupole_coupling_size_MHz": 0.422, "highest_NQR_line_MHz": 0.316}}}, "ground_state": {"method": "r²SCAN", "program": "our DFT code", "energy_above_hull_meV_per_atom": 1, "magnetic_order": "ferromagnetic"}, "notes_on_the_results": {"notes": ["In 10²¹ V/m², Vzz comes out as −1.45 (asymmetry 0.00) at Pd. That isn't given as a value, since it's what is left of large parts that cancel, on which our codes have disagreed.", "By Löwdin's projections, Co's d orbitals hold 7.59 electrons, and dxy + dx²−y² − (dxz + dyz)/2 − dz² is +0.33, with z along the axis of Vzz. These counts move charge from anions to cations, so they compare only between sites with like neighbours, and to about 0.03 electron. A positive imbalance makes Vzz more positive, but uneven p orbitals, which aren't counted, often outweigh it.", "At Ni and N, a coarser mesh of k-points may change the gradient by up to a quarter, or by 0.04 × 10²¹ V/m² where it is small."]}, "run_times": {"this_property": ["Our DFT code, r²SCAN single point with electric field gradients (5 atoms, 7,168 k-points, spin-polarised): 54 s on 16 vCPUs (AMD EPYC).", "Our DFT code, r²SCAN single point with electric field gradients (5 atoms, 3,528 k-points, spin-polarised): 2.0 min on 4 vCPUs (AMD EPYC).", "Our DFT code, r²SCAN single point (5 atoms, 1,568 k-points, spin-polarised): 61 s on 4 vCPUs (AMD EPYC).", "Together these used 27 vCPU-minutes."]}}